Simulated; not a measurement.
{"material": "amorphous SiO₂", "defect": "electrons trapped by the film itself, singly and as a closed-shell pair", "method": "These results are calculated by density functional theory, in the hybrid HSE06 unless a key names another functional. The film is modelled by 6 periodic cells, with no surface, which were chosen from 12 for a low energy, a wide gap and few dangling bonds. First the learned potential PET-MAD-S 1.6 quenched them from the melt at about 80 K/ps, with springs to keep hot anions from pairing. r²SCAN then aged each by keeping whichever of over 100 local disturbances lowered it, and r²SCAN+rVV10 relaxed it to zero stress. Plain r²SCAN then relaxed its atoms once more. Each site is one cell, with the deepest trap that was found in it at each charge. A pair can lie elsewhere than a single carrier, or switch several bonds, so U needn't be one trap's. Our plane-wave PAW DFT code relaxed each charge at fixed volume and spin, first in r²SCAN (500 eV) from distorted starts and from the neighbouring charges' structures, and then in HSE06 (450 eV) from the best of those, at the k-point (¼, ¼, ¼), with Γ too for the band edges. Spin–orbit coupling and zero-point motion are left out. Charged cells have Kumagai and Oba's correction, and vertical levels that of Gake et al., both in our own code, with the film's dielectric constants from perturbation theory in r²SCAN, at Γ in one to three of its cells.", "known_error": "In our tests, mostly on vacancies, H and main-group guests in oxides and nitrides, a site's thermodynamic level in HSE06 moved by 0.05 eV in VASP at the same structures (root mean square), by 0.2 in a cell four times as large, and by 0.2 with 60% more starts, which moved a mean of six sites by 0.1. Most hardly moved, and a few by 1 eV or more. Those starts moved HSE06's vertical levels by 0.4 eV, and formation energies in both HSE06 and r²SCAN by 0.2, apart from two sites in Si₃N₄. Where we compared them, HSE06's gaps of such cells lay from about 1.5 eV under measured ones (SiO₂ and AlN) to about 1 over (Nb₂O₅), so whether a level near an edge is in a real film's gap isn't settled.", "check_against_measurements": "In HSE06, eleven vertical levels in amorphous oxides were 0.9 eV from measured absorption, photoemission and detrapping energies (root mean square), which misses our bar of 0.6, though an absorption also has the attraction that these leave out. The error in a change was 1.2 eV, against 2.1 for predicting none. HSE06's thermodynamic levels in two silicate glasses failed against redox potentials in melts: under 80% of pairs were in order, and changes were worse than predicting none. A melt compensates each charge and these cells don't, and the errors follow the defect's charge, by about 1 eV for each unit.", "warnings": ["Some of these results are doubtful; see the notes after them."], "definitions": "A level is the Fermi level at which two relaxed charges are equal in energy, whatever barrier lies between them. A vertical level keeps the atoms of its first charge, and has no attraction between electron and hole. Each method's edges are its own highest filled and lowest empty levels of the same cell with nothing added. They can be tail states, and they and the film's own traps can lie on the miscoordinated atoms that a fast quench leaves. U is the level at which a charge gains an electron less that at which it loses one. A carrier counts as spread if under about half of it lies in a sphere of 15 atoms' volume. So small a cell can't hold a shallow, hydrogen-like state. A state with no unpaired electron is spin-restricted. Each method has its own state of each charge, which is the lowest that it found, except that one with a spread carrier has to be 0.7 eV lower to count. Charges that weren't tried can be lower, as the film itself can trap further carriers. A bond is any contact within 0.45 Å of the covalent radii's sum that no third atom bridges at over 80°. An atom's spin or share is that in its Voronoi cell.", "charges_tried": ["0", "−1", "−2"], "site": "5 of 6", "the_host_cells_atoms_by_number_of_bonds_in_r2scan": {"O": {"2": 72}, "Si": {"4": 36}}, "structure_before_relaxing_made_from_the_r2scan_host": {"lattice_angstrom": [[11.877, -0.06, -0.297], [-0.068, 11.385, -0.465], [-0.317, -0.476, 11.243]], "positions_angstrom": {"O1": [5.76, 6.25, 10.24], "O2": [6.48, -0.36, 7.38], "O3": [9.84, 4.15, 0.96], "O4": [4.8, 6.81, 7.69], "O5": [5.25, 3.54, -0.12], "O6": [11.4, 9.49, 7.95], "O7": [1.22, 1.02, 10.57], "O8": [0.94, 4.47, 8.99], "O9": [3.06, 2.71, 9.34], "O10": [4.76, 6.53, 3.7], "O11": [6.75, 5.13, 1.15], "O12": [8.39, 1.08, 6.36], "O13": [3.46, 5.29, 9.33], "O14": [11.2, 0.19, 5.59], "O15": [4.84, 10.05, 8.8], "O16": [8.43, 9.53, -0.23], "O17": [0.31, 7.93, 6.27], "O18": [10.52, 5.15, 7.31], "O19": [1.69, 4.62, 3.09], "O20": [1.73, 10.85, 5.32], "O21": [11.64, 9.66, 3.37], "O22": [7.74, 4.56, 10.16], "O23": [7.79, 10.16, 4.8], "O24": [3.38, 1.71, 6.04], "O25": [1.14, 8.69, 1.66], "O26": [3.09, -0.08, 7.99], "O27": [7.16, 10.96, 9.42], "O28": [11.54, 10.78, 1.01], "O29": [11.13, 3.67, 3.34], "O30": [5.88, 9.14, 3.41], "O31": [1.48, 3.14, 5.09], "O32": [8.21, 7.13, 0.59], "O33": [2.55, 6.49, 1.58], "O34": [5.38, 1.32, 9.15], "O35": [4.0, 4.14, 4.92], "O36": [0.9, 0.68, 3.74], "O37": [10.39, 8.42, 1.27], "O38": [9.08, 2.22, 2.79], "O39": [0.43, 2.06, 1.6], "O40": [10.5, 5.2, 9.89], "O41": [5.85, 4.47, 8.34], "O42": [8.43, 3.48, 5.41], "O43": [0.14, 6.98, 8.76], "O44": [8.76, 6.06, 5.4], "O45": [2.18, 11.55, 1.0], "O46": [9.72, 10.61, 9.69], "O47": [0.37, 5.49, 5.24], "O48": [2.37, 10.06, 9.78], "O49": [11.27, 2.87, 10.47], "O50": [2.61, 6.65, 6.09], "O51": [4.87, 4.12, 2.52], "O52": [2.78, 4.05, 7.15], "O53": [8.74, 4.79, 3.16], "O54": [9.83, 7.63, 7.18], "O55": [2.08, 3.88, 0.6], "O56": [8.58, 0.67, 0.89], "O57": [3.46, 8.61, 2.96], "O58": [8.94, 10.24, 7.17], "O59": [8.21, 9.15, 2.38], "O60": [2.93, 8.65, 7.65], "O61": [7.23, 0.16, 3.11], "O62": [4.5, 8.36, 5.51], "O63": [6.49, 4.88, 4.53], "O64": [12.04, 5.45, 0.88], "O65": [10.86, 0.6, 8.24], "O66": [10.53, 2.55, 6.63], "O67": [8.22, 3.13, 7.99], "O68": [8.02, 5.79, 7.86], "O69": [1.38, 7.4, 3.87], "O70": [1.12, 1.52, 7.31], "O71": [4.06, 1.26, -0.15], "O72": [6.72, 2.42, 1.75], "Si73": [2.38, 0.64, 6.76], "Si74": [1.17, 6.89, 5.38], "Si75": [8.08, 4.83, 4.62], "Si76": [5.0, 4.93, 3.92], "Si77": [8.91, 2.57, 6.63], "Si78": [0.38, 11.02, 4.43], "Si79": [1.68, 5.13, 1.58], "Si80": [2.34, -0.01, 11.17], "Si81": [4.96, 5.73, 8.9], "Si82": [11.41, 1.22, 6.86], "Si83": [0.97, 2.71, 0.21], "Si84": [2.16, 7.78, 2.51], "Si85": [0.64, 4.23, 4.26], "Si86": [2.52, 4.12, 8.73], "Si87": [3.27, 9.99, 8.44], "Si88": [7.87, 1.35, 2.16], "Si89": [11.62, 9.34, 1.76], "Si90": [11.41, 7.98, 7.39], "Si91": [5.91, 3.77, 1.33], "Si92": [10.19, 10.55, 8.15], "Si93": [8.62, 11.03, -0.79], "Si94": [7.47, 4.44, 8.57], "Si95": [5.99, -0.18, 8.91], "Si96": [4.7, 8.15, 3.91], "Si97": [9.28, 6.15, 6.92], "Si98": [3.75, 7.59, 6.74], "Si99": [-0.37, 5.43, 8.9], "Si100": [9.73, 3.69, 2.53], "Si101": [0.83, 0.6, 2.14], "Si102": [4.27, 1.99, 10.14], "Si103": [7.25, 6.03, -0.09], "Si104": [7.87, 10.96, 6.2], "Si105": [8.8, 8.56, 1.0], "Si106": [10.65, 4.21, 11.17], "Si107": [7.23, 10.04, 3.3], "Si108": [2.95, 3.27, 5.77]}}, "gap_in_hse06_ev": 7.45, "gap_in_r2scan_ev": 6.3, "levels": [{"charges": "0/−1", "above_valence_edge_in_hse06_ev": 7.46, "below_conduction_edge_in_hse06_ev": -0.01, "above_valence_edge_in_r2scan_ev": 6.46, "notes_on_hse06": ["Here it lies above the conduction edge, so charge −1 is at best metastable."]}, {"charges": "−1/−2", "above_valence_edge_in_hse06_ev": 6.44, "below_conduction_edge_in_hse06_ev": 1.0, "above_valence_edge_in_r2scan_ev": 5.63}, {"charges": "0/−2", "above_valence_edge_in_hse06_ev": 6.95, "below_conduction_edge_in_hse06_ev": 0.5, "above_valence_edge_in_r2scan_ev": 6.04}], "vertical_levels": [{"from_charge": "−1", "to_charge": "0", "above_valence_edge_in_hse06_ev": 4.62, "below_conduction_edge_in_hse06_ev": 2.83}, {"from_charge": "−1", "to_charge": "−2", "above_valence_edge_in_hse06_ev": 9.1, "below_conduction_edge_in_hse06_ev": -1.66, "notes_on_hse06": ["Here it lies within the conduction band."]}, {"from_charge": "−2", "to_charge": "−1", "above_valence_edge_in_hse06_ev": 3.63, "below_conduction_edge_in_hse06_ev": 3.82}], "u_by_charge_in_hse06_ev": {"−1": -1.01}, "states_in_hse06": [{"charge": "0", "unpaired_electrons": 0, "lowest_of_the_charges_tried_at_fermi_levels": "below 6.95 eV", "unpaired_electrons_tried_in_either_method": [0], "starts": {"HSE06": 1, "r²SCAN": 3}, "largest_force_ev_per_angstrom": 0.021}, {"charge": "−1", "unpaired_electrons": 1, "carriers": "bound", "correction_included_in_hse06_ev": 0.44, "atoms_with_most_spin": [{"atom": "Si96", "spin": 0.6, "bonds": "O at 1.69, O at 1.70, O at 1.75, O at 1.83 Å"}, {"atom": "O30", "spin": 0.12, "bonds": "Si at 1.58, Si at 1.75 Å"}, {"atom": "O10", "spin": 0.11, "bonds": "Si at 1.58, Si at 1.83 Å"}], "other_minima": [{"uncorrected_energy_over_this_in_hse06_ev": 0.16, "unpaired_electrons": 1}, {"uncorrected_energy_over_this_in_hse06_ev": 0.57, "unpaired_electrons": 1}, {"uncorrected_energy_over_this_in_hse06_ev": 0.72, "unpaired_electrons": 1}], "unpaired_electrons_tried_in_either_method": [1], "starts": {"HSE06": 6, "r²SCAN": 12}, "largest_force_ev_per_angstrom": 0.048, "relaxed_positions_of_atoms_that_moved_over_0.15_angstrom": {"O10": [4.35, 6.35, 3.84], "O20": [1.64, 10.75, 5.41], "O30": [5.65, 9.65, 3.48], "O35": [4.06, 3.87, 4.9], "O57": [3.58, 8.54, 2.85], "O59": [8.03, 9.2, 2.38], "O61": [7.3, 0.31, 3.1], "Si96": [4.9, 8.1, 3.8], "Si107": [7.13, 10.19, 3.3]}}, {"charge": "−2", "unpaired_electrons": 0, "carriers": "bound", "lowest_of_the_charges_tried_at_fermi_levels": "above 6.95 eV", "correction_included_in_hse06_ev": 1.54, "shortest_new_or_shortened_unbridged_contacts_between_the_films_cations": ["Si99–Si106 at 2.50 Å"], "trapped_pairs": [{"what": "a pair of electrons", "mainly_on": [{"atom": "Si99", "share": 0.37, "bonds": "O at 1.67, O at 1.69, O at 1.70, Si at 2.50 Å"}, {"atom": "Si106", "share": 0.14, "bonds": "O at 1.63, O at 1.68, O at 1.74, O at 1.77, Si at 2.50 Å"}]}], "unpaired_electrons_tried_in_either_method": [0], "starts": {"HSE06": 1, "r²SCAN": 28}, "largest_force_ev_per_angstrom": 0.035, "relaxed_positions_of_atoms_that_moved_over_0.15_angstrom": {"O1": [6.25, 6.13, 9.98], "O3": [10.05, 4.03, 1.09], "O4": [4.94, 6.87, 7.61], "O5": [5.16, 3.52, 0.08], "O7": [1.05, 1.22, 10.41], "O8": [1.22, 4.58, 9.15], "O9": [3.21, 2.78, 9.32], "O11": [7.09, 4.96, 1.06], "O12": [8.43, 0.83, 6.14], "O13": [3.74, 5.36, 9.33], "O16": [8.61, 9.42, -0.24], "O18": [10.78, 5.01, 7.63], "O19": [1.49, 4.66, 3.05], "O20": [1.77, 11.01, 5.09], "O22": [7.41, 3.92, 10.05], "O23": [7.57, 9.95, 4.89], "O26": [3.11, -0.07, 7.8], "O27": [7.1, 10.81, 9.55], "O28": [11.36, 10.65, 0.94], "O29": [11.11, 3.55, 3.57], "O30": [5.8, 9.17, 3.26], "O31": [1.62, 3.21, 5.07], "O32": [7.81, 7.22, 0.82], "O34": [5.45, 1.32, 9.33], "O35": [4.14, 4.22, 4.93], "O36": [0.74, 0.73, 3.53], "O37": [10.31, 8.27, 1.41], "O39": [0.05, 1.97, 1.35], "O40": [9.09, 5.45, 10.8], "O41": [5.85, 4.42, 8.01], "O42": [8.19, 3.26, 5.31], "O43": [0.25, 7.01, 8.95], "O44": [9.11, 5.71, 5.57], "O45": [1.91, 11.58, 0.77], "O48": [2.17, 10.23, 9.56], "O49": [10.98, 3.07, 10.32], "O51": [5.21, 4.15, 2.63], "O54": [9.87, 7.4, 7.35], "O55": [1.75, 3.9, 0.61], "O56": [8.6, 0.52, 0.99], "O63": [6.62, 5.18, 4.69], "O64": [11.87, 5.69, 0.85], "O65": [10.82, 0.52, 8.1], "O66": [10.41, 2.47, 6.52], "O67": [8.03, 2.74, 7.83], "O68": [8.2, 5.38, 7.95], "O71": [3.89, 1.3, -0.19], "Si73": [2.38, 0.73, 6.63], "Si76": [5.18, 5.03, 3.97], "Si77": [8.78, 2.35, 6.47], "Si78": [0.36, 11.1, 4.28], "Si79": [1.43, 5.19, 1.54], "Si80": [2.12, 0.14, 10.99], "Si81": [5.23, 5.73, 8.78], "Si83": [0.62, 2.82, 0.07], "Si86": [2.72, 4.23, 8.77], "Si90": [11.42, 7.87, 7.54], "Si91": [6.12, 3.75, 1.35], "Si94": [7.38, 4.08, 8.48], "Si97": [9.5, 5.85, 7.14], "Si99": [-0.22, 5.42, 9.32], "Si101": [0.56, 0.57, 1.94], "Si103": [7.73, 5.83, -0.2], "Si104": [7.8, 10.82, 6.21], "Si106": [10.42, 4.55, 11.04], "Si108": [3.07, 3.38, 5.78]}}], "notes_on_the_results": {"warnings": ["HSE06 often shares a hole between two O in silica, as at five of our six sites of Al there, where spin resonance finds it on one."]}}